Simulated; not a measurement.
{"formula": "Tl3SrZn2F9", "space_group": "P-3m1", "property": "orbital make-up of the electronic states", "method": {"name": "r²SCAN, with Löwdin's projections of the states", "program": "our DFT code", "known_error": "In our tests on 61 crystals, our DFT code and VASP agreed within 0.05 eV on a centre and 1 point on a share nine times in ten, but another choice of orbitals often changes a share by 10 to 60% of itself, and typically moves a centre by 0.1 eV, or by 0.3 for an early metal's d and 0.7 for a metal's p."}, "notes": ["Our DFT code projects the states on free atoms' orbitals, made orthogonal by Löwdin's method, and our own script averages over energy, so counts and shares are approximate.", "A shell's centre is the mean energy of the middle 80% of its filled states, over all its element's atoms, and its marks are the means around their 10% and 90% points. Its count includes its share of the bonds, so a formally empty shell has one too.", "What a shell has below the lowest energy that is counted, as in the 2s bands of N, O and F, is left out, so its count can be short.", "In our tests against measurement (in arXiv:1505.05245 and arXiv:2007.11150), r²SCAN put the d states of Zn and Cd 1.6 to 3.2 eV too high.", "Energies are from the valence-band top, and states are counted down to −12 eV, or −17 for Tl 6s and Zn 3d. A shell may have gaps between its marks, so its centre is a mean and needn't be a level. Weight in a distant band can pull a mark far out, and the centre too.", "The shares of the highest filled and the lowest empty state are means over any states that are degenerate with them. Those within 0.3 eV can differ, since a flatter band nearby can outweigh that state.", "The rest of the states lies in shells that aren't named, such as most elements' outer s, or in no orbital, as between the atoms. Most metals' empty p shells aren't projected on, so their neighbours' counts and shares take in part of that weight.", "The empty d shell of Sr is projected on for the shares, and not for the counts.", "The d shell of Sr is wide enough to take in part of the neighbours' states, so its weight in the filled states can be too high.", "These states are calculated without spin–orbit coupling, which would split Tl 6p.", "The remaining notes are on the crystal's structure and ground state.", "Without spin–orbit coupling, the gap in r²SCAN of a halide of Tl or Pb is typically about 10% too narrow.", "With spin–orbit coupling a gap in r²SCAN is usually too narrow, so it needn't be nearer the real one than the gap without."], "values": {"filled_shells": {"Tl 6s": {"electrons_per_atom": 1.9, "centre_eV": -2.06, "lower_mark_eV": -4.6, "upper_mark_eV": -0.2}, "Tl 6p": {"electrons_per_atom": 0.5, "centre_eV": -2.86, "lower_mark_eV": -4.4, "upper_mark_eV": -1.4}, "Zn 3d": {"electrons_per_atom": 10.0, "centre_eV": -3.31, "lower_mark_eV": -4.7, "upper_mark_eV": -1.2}, "F 2p": {"electrons_per_atom": 5.7, "centre_eV": -2.57, "lower_mark_eV": -4.5, "upper_mark_eV": -1.1}}, "shares_within_0.3_eV_of_the_valence_band_top_percent": {"Tl 6s": 54, "F 2p": 43, "Zn 3d": 1, "Tl 6p": 1, "the rest": 1}, "shares_within_0.3_eV_of_the_conduction_band_bottom_percent": {"Tl 6p": 69, "F 2p": 7, "Sr 4d": 7, "Tl 6s": 1, "the rest": 17}, "shares_of_the_highest_filled_state_percent": {"Tl 6s": 53, "F 2p": 45, "Zn 3d": 1, "the rest": 1}, "shares_of_the_lowest_empty_state_percent": {"Tl 6p": 69, "Sr 4d": 7, "F 2p": 6, "the rest": 18}}, "structure": {"cell": {"a": 5.996, "c": 7.734}, "sites": [["Tl", "1a", 0, 0, 0], ["Tl", "2d", "1/3", "2/3", 0.2876], ["Sr", "1b", 0, 0, 0.5], ["Zn", "2d", "1/3", "2/3", 0.8432], ["F", "3e", 0.5, 0, 0], ["F", "6i", 0.1746, 0.8254, 0.6996]], "relaxed_in": "r²SCAN", "starting_structure": "a calculated one from the Alexandria database"}, "ground_state": {"method": "r²SCAN", "program": "our DFT code", "energy_above_hull_meV_per_atom": 32, "magnetic_order": "none"}, "run_times": {"this_property": ["Our DFT code, r²SCAN single point with density of states, 2 runs (15 atoms, 100 k-points, 847-point k-mesh for the density of states): 21 to 23 s each on 16 vCPUs (Intel Xeon).", "Of these, the runs added for the analysis of the shells (methods run: r²SCAN) used 5.6 vCPU-minutes.", "Of these, the runs added for the analysis of the band edges (methods run: r²SCAN) used 6.1 vCPU-minutes.", "A calculation may also rest on runs that weren't added for it."]}}